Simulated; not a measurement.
{"formula": "Ca2FeCoB2", "space_group": "P-4m2", "property": "Bader charges", "method": {"name": "r²SCAN+rVV10, with Bader's analysis of the density", "program": "our DFT code", "known_error": "In our tests on over 100 crystals, our DFT code's and VASP's mean charges of an element differed by 0.01 e in the median, and by about 0.3 e at most, in perchlorates, where our DFT code's match a calculation with all the electrons."}, "notes": ["A Bader charge is not an oxidation state: in a salt it's usually smaller, and in an alloy it also counts how the atoms share the space.", "Our own script averages the atoms' charges, and gives any maximum of the density on a bond between two like atoms of a non-metal or metalloid to those atoms.", "Electrons between the atoms, as in an electride, count as an atom's unless the density has a maximum there.", "The remaining notes are on the crystal's structure and ground state.", "r²SCAN puts the magnetic metals Cr, Fe and Co too low in energy beside many of their compounds, so one that has been made can seem unstable, most of all where that element is among its competing phases.", "r²SCAN+rVV10 can give a metal moments that are too large, or that the real one lacks, and can choose the wrong order."], "caution": "Some of these results are doubtful; see the notes after them.", "structure": {"cell": {"a": 3.606, "c": 8.026}, "sites": [["Ca", "2g", 0, 0.5, 0.2889], ["Fe", "1a", 0, 0, 0], ["Co", "1b", 0.5, 0.5, 0], ["B", "2g", 0, 0.5, 0.901]], "relaxed_in": "r²SCAN+rVV10", "starting_structure": "a calculated one, made by putting other elements into a structure from the Materials Project or the Crystallography Open Database and relaxing it with the learned potential PET-OMat"}, "values": {"mean_charges_e": {"Ca": null, "Fe": 0.02, "Co": -0.23, "B": -0.88}, "mean_basin_volumes_Å3": {"Ca": 21.1, "Fe": 11.9, "Co": 12.3, "B": 16.1}, "electrons_outside_the_atoms_per_formula_unit": null}, "ground_state": {"method": "r²SCAN+rVV10", "program": "our DFT code", "energy_above_hull_meV_per_atom": 67, "magnetic_order": "antiferromagnetic", "kind_of_order_is_decided_in_this_method": false}, "notes_on_the_results": {"notes": ["The density has maxima away from the nuclei, whose 0.27 electrons per formula unit belong to no atom.", "Some are so faint that a small change of the density could remove them. Ca has +1.12 e with them and about +0.98 without, so its charge is not settled.", "The basins leave out 6% of the cell, where the density is under 0.001 electrons per bohr³ or belongs to no atom.", "The remaining notes are on the crystal's structure and ground state.", "The magnetic order is undecided, since the lowest states are too close to rank with confidence."]}, "run_times": {"this_property": ["Our DFT code, r²SCAN+rVV10 single point with Bader charges (12 atoms, 392 k-points, spin-polarised): 2.0 min on 16 vCPUs (Intel Xeon)."]}}